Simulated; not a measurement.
{"formula": "Zr2Rh4In3", "space_group": "C2/m", "property": "orbital make-up of the electronic states", "method": {"name": "r²SCAN, with Löwdin's projections of the states", "program": "our DFT code", "known_error": "In our tests on 61 crystals, our DFT code and VASP agreed within 0.05 eV on a centre and 1 point on a share nine times in ten, but another choice of orbitals often changes a share by 10 to 60% of itself, and typically moves a centre by 0.1 eV, or by 0.3 for an early metal's d and 0.7 for a metal's p."}, "notes": ["Our DFT code projects the states on free atoms' orbitals, made orthogonal by Löwdin's method, and our own script averages over energy, so counts and shares are approximate.", "A shell's centre is the mean energy of the middle 80% of its filled states, over all its element's atoms, and its marks are the means around their 10% and 90% points. Its count includes its share of the bonds, so a formally empty shell has one too.", "Energies are from the Fermi level, and states are counted down to −12 eV, or −17 for Zr 4d, In 5s and In 5p. A shell may have gaps between its marks, so its centre is a mean and needn't be a level. Weight in a distant band can pull a mark far out, and the centre too.", "Densities of states are of both spins, and are converged to about 5%, except beside narrow peaks and in dips. Those at the Fermi level are averaged over about 0.1 eV, so beside a steep edge they take in its tail.", "The rest of the states lies in shells that aren't named, such as most elements' outer s, or in no orbital, as between the atoms. Most metals' empty p shells aren't projected on, so their neighbours' counts and shares take in part of that weight.", "These states are calculated without spin–orbit coupling, which would split In 5p."], "values": {"filled_shells": {"Zr 4d": {"electrons_per_atom": 2.9, "centre_eV": -2.94, "lower_mark_eV": -5.6, "upper_mark_eV": -0.8}, "Rh 4d": {"electrons_per_atom": 8.4, "centre_eV": -2.7, "lower_mark_eV": -4.3, "upper_mark_eV": -1.3}, "In 5s": {"electrons_per_atom": 1.1, "centre_eV": -6.69, "lower_mark_eV": -8.7, "upper_mark_eV": -2.0}, "In 5p": {"electrons_per_atom": 2.2, "centre_eV": -3.55, "lower_mark_eV": -6.5, "upper_mark_eV": -0.9}}, "states_at_the_fermi_level_per_eV_per_atom": 0.3, "mean_states_per_eV_per_atom_in_ranges_from_the_fermi_level": {"−1.5 to 0 eV": 0.52, "−0.3 to 0 eV": 0.33, "0 to 0.3 eV": 0.27, "0 to 1.5 eV": 0.62}, "shares_at_the_fermi_level_percent": {"Rh 4d": 41, "Zr 4d": 27, "In 5p": 23, "In 5s": 3, "the rest": 7}, "states_at_the_fermi_level_per_eV_per_atom_of_its_element": {"Zr 4d": 0.36, "Rh 4d": 0.28, "In 5s": 0.026, "In 5p": 0.21}}, "structure": {"cell": {"a": 8.47, "b": 4.317, "c": 8.724, "beta": 98.6}, "sites": [["Zr", "4i", 0.3287, 0, 0.7891], ["Rh", "4i", 0.0145, 0, 0.3232], ["Rh", "4i", 0.3336, 0, 0.1062], ["In", "2a", 0, 0, 0], ["In", "4i", 0.343, 0, 0.4256]], "relaxed_in": "r²SCAN", "starting_structure": "a calculated one from the Alexandria database"}, "ground_state": {"method": "r²SCAN", "program": "our DFT code", "energy_above_hull_meV_per_atom": 84, "magnetic_order": "none"}, "notes_on_the_results": {"notes": ["Within 1.5 eV of the Fermi level the density of states, per eV and atom and averaged over about 0.1 eV, is highest (1.16) at +0.75 eV. It stays above half of that from +0.58 to +1.28 eV. Within 1.5 eV of the Fermi level it is lowest (0.23) at +0.25 eV."]}, "run_times": {"this_property": ["Our DFT code, r²SCAN single point with density of states (9 atoms, 324 k-points, 2,312-point k-mesh for the density of states): 35 s on 16 vCPUs (AMD EPYC)."]}}